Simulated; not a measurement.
{"what": "The least recoil energy that knocks SiF₃ off a surface, as in sputtering and in the ion step of plasma atomic layer etching", "surface": "Si(111), with one H on each top Si atom, then modified (added HF: 6 in the cell, or 5.2 per nm²)", "kick": "It's given to the group SiF₃, led by its Si, along the outward normal. All its atoms get the same velocity, whereas a real collision usually hits one. Of a recoil of the Si alone, only 33% would be the motion of the group as a whole, so its threshold could be quite different.", "series": "Other records change the material, its ending, the modifier, its coverage, the kicked atoms or the angle.", "method": "Born–Oppenheimer molecular dynamics in plane-wave PAW DFT, with r²SCAN in VASP, a cutoff of 400 eV and no dipole correction. It has a shifted 2×2 mesh, Gaussian smearing of 0.08 eV, whose free energy it follows, and the PAW files F, H and Si.", "search": "The kicked atoms are given one common velocity, and the rest start still, at 0 K. Velocity Verlet moves them on VASP's forces, with no thermostat and a time step that keeps each move under about 0.1 Å. As bonds stretch, the electrons are solved again from spin-polarised starts, and a lower state is taken. A trial near the threshold then goes back to about where that state became the lower. The energy that it still gains is added to the outward motion of the kicked atoms and their ligands. A trial ends once the leading atom has turned back, or has come clear, with whatever it carries, by 2.5 Å more than the covalent radii's sum and at least 4 Å, or by 0.8 Å less once it's over the whole slab and pulled by under 0.2 eV/Å. One that does neither in 1.6 ps or 700 steps, or that nears the slab's next image, counts as not leaving. One that is clear counts as leaving if it has energy to spare. That is its kinetic energy along the normal, less the binding that remains and the numerical drift of the total energy, of which a hot molecule, or one with atoms that weren't kicked, is charged only its rise's share. The binding comes from the slab and the fragment calculated apart, each neutral and as it stands. Kicks are tried until one that takes it off and one that doesn't lie within 6%. That assumes that a stronger kick never does less, which can fail where the atom runs into others or can take them with it. Where that seemed likely, a weaker kick was tried too.", "limits": "This is one site and one direction, and counts only the first flight. What leaves is taken to be neutral, and the electrons stay in their lowest state that was found. Their total spin is free to change, which a real flight may be too quick for, and would then cost more. There are no vibrations, which would spread the threshold, and no spin–orbit coupling, which would lower it for a heavy open-shell atom. It isn't the ion energy at which sputtering begins, since an ion passes on only part of its energy, and that has to be turned outwards.", "check_against_measurements": "Three thresholds in r²SCAN were checked against electron-beam damage. A threshold's largest part is the energy to free an atom, which was checked by 24 elements' cohesive energies, without zero-point or spin–orbit terms. In r²SCAN those are a mean of 0.36 eV (6%) off, and the differences between elements 0.51 eV (25%), of which 94% have the right sign. The three thresholds meet the marks that were set beforehand, but those differences miss theirs, of 20%, so a comparison between elemental solids is rough. Si's own cohesive energy is 4.67 eV, 0.2% over its sublimation enthalpy at 298 K (CODATA, 1989). Its bonds to other elements weren't checked.", "slab": "F₆H₂₄Si₅₄, over 115 Å². The slab was cut from the bulk crystal, with 3 bilayers and an H-capped back. The lowest bilayer and its H are held. The modified layer is the lowest, in r²SCAN+rVV10 in our DFT code, of those that learned potentials proposed after 14,299 trial structures. A plasma leaves a layer that is less ordered, and often thicker. Its lattice is r²SCAN+rVV10's, from our DFT code. Its free atoms were relaxed in r²SCAN in VASP, to a largest force of 0.03 eV/Å.", "threshold_in_r²SCAN": {"eV": 6.02, "between_eV": [5.944, 6.271], "found": "where the spare energy vanishes, by interpolation", "the_Si_leaves_just_above_it_as": "SiF₃(SiH₂)", "note": "After a kick of 5.944 eV, SiF₃(SiH₂) comes clear, but too slowly along the normal to get away. It then still has 0.8 eV of sideways motion, and wasn't followed further, so it might bounce off, and a kick under this threshold remove it in the end."}, "the_kicked_atoms": {"about": "In r²SCAN, before the kick. Bonds are judged by distance, up to 1.25 times the covalent radii's sum, but none is counted between a compound's cations, and only one for an H on a non-metal. Bader's charges scatter by about 0.1 e between like atoms, and divide a bond between the host's own atoms unreliably.", "kicked_mass_Da": 85.1, "depth_of_the_Si_under_the_highest_atom_Å": 1.13, "bonds_to_the_rest_Å": {"Si–Si": [2.33]}, "bonds_within_the_group_Å": {"Si–F": [1.58, 1.59, 1.59]}, "Bader_charges_e": {"the_kicked_Si": 2.08, "the_whole_group": -0.44, "mean_of_the_atoms_that_hold_it": {"Si": 1.58}}, "the_slab's_gap_on_these_k_points_eV": 1.61}, "frozen_removal_energy": {"about": "The energy to take the kicked atoms far away with every atom frozen, theirs and the slab's, as single points on the r²SCAN structure. The slab and the free atoms are each neutral, and each the lowest that a few starting spins led to. The other methods start from r²SCAN's electronic states, and only rVV10 has long-range dispersion. Nothing relaxes, so it's more than a desorption energy.", "eV": {"r²SCAN": 3.37, "r²SCAN+rVV10": 3.54, "PBEsol": 3.48, "RPBE": 3.0, "HSE06": 3.35}, "the_methods": "agree that it costs energy", "spread_eV": 0.54, "spread_%_of_r²SCAN's": 16.0, "moments_in_r²SCAN_μB": {"free SiF₃": 1, "the slab that is left": 1.0}}, "trials_in_r²SCAN": [{"kick_eV": 5.017, "outcome": "the Si turned back", "after_fs": 232, "steps_calculated": 155, "highest_rise_of_the_group's_centre_Å": 3.42, "drift_of_the_total_energy_%_of_the_kick": 2.2}, {"kick_eV": 5.944, "outcome": "SiF₃(SiH₂) comes clear, but would fall back", "after_fs": 267, "steps_calculated": 186, "highest_rise_of_the_group's_centre_Å": 3.93, "kinetic_energy_along_the_normal_eV": 0.01, "binding_that_remains_eV": 0.04, "spare_eV": -0.06, "gained_by_changes_of_spin_state_eV": 0.03, "drift_of_the_total_energy_%_of_the_kick": 2.2}, {"kick_eV": 6.271, "outcome": "SiF₃(SiH₂) leaves", "after_fs": 202, "steps_calculated": 154, "highest_rise_of_the_group's_centre_Å": 4.08, "kinetic_energy_along_the_normal_eV": 0.34, "binding_that_remains_eV": 0.12, "spare_eV": 0.18, "gained_by_changes_of_spin_state_eV": 0.08, "drift_of_the_total_energy_%_of_the_kick": 1.5}], "the_slowest_flight_that_left": {"about": "In r²SCAN, after the kick of 6.271 eV. The rise, the kinetic energy and the pull are along the normal, for the centre of mass of the kicked atoms with any ligands that hung on them, less any that have broken away. Their moment is that within the PAW spheres, which hold only part of it.", "columns": ["fs", "rise_Å", "kinetic_energy_eV", "the_cell's_potential_energy_eV", "pull_back_eV_per_Å", "moment_μB"], "rows": [[14.8, 0.55, 5.87, 0.37, 1.35, 0.0], [28.3, 1.03, 5.08, 0.94, 1.84, 0.0], [43.3, 1.51, 4.12, 1.52, 2.05, 0.0], [61.3, 2.02, 3.04, 2.04, 2.16, 0.0], [82.3, 2.52, 1.97, 2.49, 2.2, 0.0], [109.3, 3.01, 1.0, 3.12, 1.62, 0.0], [146.8, 3.5, 0.7, 4.49, 0.06, 0.0], [191.8, 4.0, 0.32, 4.76, 1.42, 0.02]], "hardest_pull_eV_per_Å": 2.21, "at_a_rise_of_Å": 2.55, "as_SiF₃(SiH₂)_comes_clear": {"angle_from_the_normal_deg": 52, "kinetic_energy_of_its_sideways_motion_eV": 0.54, "kinetic_energy_of_its_rotation_and_vibration_eV": 0.46, "kinetic_energy_of_the_slab_eV": 0.49, "largest_move_of_an_atom_of_the_slab_Å": 1.08}}, "tests_of_the_method": {"The frozen removal energy in r²SCAN on a Γ-centred 3×3 mesh": {"eV": 3.37, "difference_eV": 0.0, "difference_%": 0.0}}, "structure": {"about": "In Å, with atoms counted from 0.", "cell": [[11.531, 0.0, 0.0], [-5.766, 9.986, 0.0], [0.0, 0.0, 27.1]], "symbols": ["Si", "Si", "Si", "Si", "Si", "Si", "Si", "Si", "Si", "Si", "Si", "Si", "Si", "Si", "Si", "Si", "Si", "Si", "H", "H", "H", "H", "H", "H", "H", "H", "H", "Si", "Si", "Si", "Si", "Si", "Si", "Si", "Si", "Si", "Si", "Si", "Si", "Si", "Si", "Si", "Si", "Si", "Si", "Si", "Si", "Si", "Si", "Si", "Si", "Si", "Si", "Si", "Si", "Si", "Si", "Si", "Si", "Si", "Si", "Si", "Si", "H", "H", "F", "H", "F", "H", "F", "H", "H", "H", "H", "H", "H", "F", "F", "H", "H", "H", "H", "H", "F"], "positions": [[1.922, 7.767, 3.496], [5.766, 1.11, 3.496], [3.844, 4.438, 3.496], [5.766, 7.767, 3.496], [9.609, 1.11, 3.496], [7.687, 4.438, 3.496], [-1.922, 7.767, 3.496], [1.922, 1.11, 3.496], [0.0, 4.438, 3.496], [0.0, 6.658, 4.28], [3.844, 0.0, 4.28], [1.922, 3.329, 4.28], [3.844, 6.658, 4.28], [7.687, 0.0, 4.28], [5.766, 3.329, 4.28], [-3.844, 6.658, 4.28], [0.0, 0.0, 4.28], [-1.922, 3.329, 4.28], [1.922, 7.767, 2.0], [5.766, 1.11, 2.0], [3.844, 4.438, 2.0], [5.766, 7.767, 2.0], [9.609, 1.11, 2.0], [7.687, 4.438, 2.0], [-1.922, 7.767, 2.0], [1.922, 1.11, 2.0], [0.0, 4.438, 2.0], [3.84, 6.677, 6.615], [7.676, 0.023, 6.638], [5.741, 3.319, 6.639], [-3.834, 6.641, 6.603], [-5.769, 9.994, 6.623], [-1.926, 3.336, 6.641], [0.009, 6.655, 6.636], [3.853, -0.014, 6.628], [1.918, 3.321, 6.632], [1.943, 5.542, 7.401], [0.009, 8.869, 7.433], [3.82, 2.194, 7.437], [5.764, 5.556, 7.354], [3.837, 8.897, 7.391], [7.672, 2.25, 7.444], [-1.923, 5.557, 7.429], [-3.846, 8.853, 7.344], [-0.002, 2.221, 7.426], [6.741, 5.762, 12.109], [3.907, 8.909, 9.725], [7.642, 2.243, 9.804], [-1.884, 5.569, 9.779], [-4.011, 11.448, 13.083], [-0.037, 2.269, 9.777], [1.978, 5.558, 9.74], [0.095, 8.854, 9.784], [3.781, 2.08, 9.797], [3.656, 4.236, 10.682], [2.043, 7.766, 10.529], [5.758, 1.073, 10.57], [8.092, 4.253, 10.946], [6.07, 9.849, 13.974], [9.583, 1.121, 10.516], [0.043, 4.487, 10.491], [-1.576, 7.618, 10.853], [1.799, 1.209, 10.744], [-4.531, 12.761, 13.519], [-3.83, 8.778, 8.828], [4.778, 10.508, 14.62], [0.034, 4.519, 11.981], [6.743, 8.963, 15.102], [5.799, 5.587, 8.846], [7.815, 6.559, 12.997], [5.182, 8.259, 10.128], [-2.669, 11.206, 13.667], [-4.139, 9.745, 10.523], [8.918, 3.757, 12.094], [9.575, 1.105, 12.008], [-2.825, 8.39, 11.027], [5.761, 5.075, 13.163], [5.525, 8.829, 12.876], [-1.034, 7.298, 12.2], [2.027, 7.761, 12.019], [4.992, 4.874, 10.652], [6.009, 6.768, 11.326], [5.76, 1.072, 12.062], [3.249, 4.072, 12.241]], "held_atoms": [0, 1, 2, 3, 4, 5, 6, 7, 8, 9, 10, 11, 12, 13, 14, 15, 16, 17, 18, 19, 20, 21, 22, 23, 24, 25, 26], "kicked_atoms": [58, 65, 67, 77], "direction_of_the_kick": [0, 0, 1], "moves_of_over_0.2_Å_by_the_end_of_the_trial_at_6.271_eV": {"Si 38": [-0.1, -0.09, 0.29], "Si 44": [-0.03, -0.08, 0.26], "Si 47": [-0.2, 0.01, 0.05], "Si 49": [-0.7, -0.48, 2.17], "Si 50": [-0.14, -0.13, 0.41], "Si 53": [-0.25, -0.22, 0.53], "Si 54": [-0.15, -0.11, 0.31], "Si 56": [-0.08, -0.1, 0.19], "Si 58": [0.78, 0.77, 3.75], "Si 59": [-0.28, -0.06, 0.14], "Si 62": [-0.27, -0.21, 0.61], "H 63": [-1.25, -0.84, 1.35], "F 65": [1.45, 1.45, 3.72], "H 66": [-0.05, 0.15, 0.16], "F 67": [1.67, 1.51, 2.97], "H 71": [-0.69, 0.33, 1.39], "H 72": [-0.27, -0.22, 1.02], "H 74": [-0.39, -0.19, 0.13], "H 75": [-0.08, -0.05, -0.25], "F 76": [0.11, -0.25, 0.16], "F 77": [0.83, 0.82, 6.02], "H 78": [-0.21, 0.07, -0.01], "H 80": [-0.09, -0.26, 0.25], "H 81": [-0.25, -0.13, 0.28], "H 82": [0.18, -0.21, 0.16], "F 83": [-0.24, 0.23, 0.28]}}, "run_times": ["r²SCAN relaxation in VASP (84 atoms): 531 s on 32 vCPUs (AMD EPYC).", "single point in VASP (r²SCAN), 6 runs (77 to 84 atoms): 77 to 491 s each on 32 vCPUs (AMD EPYC, Intel Xeon).", "single points of a free atom or molecule in VASP, in several spin states (r²SCAN), 3 runs (4 to 7 atoms): 61 to 156 s each on 16 vCPUs (AMD EPYC, Intel Xeon).", "a leg of a r²SCAN trajectory in VASP, 7 runs (84 atoms): 537 to 4,551 s each on 32 vCPUs (AMD EPYC).", "single points in VASP (r²SCAN, r²SCAN+rVV10, PBEsol, RPBE), 2 runs (80 to 84 atoms): 197 to 335 s each on 32 vCPUs (AMD EPYC).", "single points of a free atom or molecule in VASP, in several spin states (r²SCAN, r²SCAN+rVV10, PBEsol, RPBE) (4 atoms): 81 s on 16 vCPUs (Intel Xeon).", "r²SCAN single point in VASP, with Bader's charges by critic2 (84 atoms): 130 s on 32 vCPUs (AMD EPYC).", "single points in VASP (r²SCAN, HSE06), 2 runs (80 to 84 atoms): 1,612 to 2,225 s each on 32 vCPUs (AMD EPYC).", "single points of a free atom or molecule in VASP, in several spin states (r²SCAN, HSE06) (4 atoms): 80 s on 16 vCPUs (Intel Xeon)."]}